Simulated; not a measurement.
{"formula": "Na2TlPuI6", "space_group": "R3", "property": "refractive index and optical absorption", "method": {"name": "r²SCAN+rVV10 by independent particles, moved to HSE06's gap, without excitons, local fields, phonons or spin–orbit coupling", "program": "dft", "known_error": "We have no test on magnets, and in our tests on 54 other crystals with direct gaps over 1.2 eV, it missed the refractive index measured below the gap by 3% on average."}, "notes": ["Spin–orbit coupling, which is left out, splits a partly filled f shell, and may change the gap and this spectrum markedly.", "The onsets share the error of HSE06's gap. We have no test on such magnets, and in our tests on four magnetic dioxides of actinides HSE06 missed the measured gap by 0.3 eV on average.", "Coordinates of k are in the reciprocal axes of the conventional cell.", "The remaining notes are on the crystal's structure and ground state.", "A partly filled 5f shell has several states in r²SCAN, and a calculation can end in one that is up to 0.1 eV per atom above the lowest, with another gap and another ranking of the magnetic orders.", "r²SCAN puts the filled 5f levels of plutonium too high and the empty ones too low, so the real gap may be much wider than r²SCAN's, as it was by 1.5 to 2 eV in our tests of three dioxides.", "With spin–orbit coupling a gap in r²SCAN+rVV10 is usually too narrow, so it needn't be nearer the real one than the gap without.", "r²SCAN+rVV10 can choose the wrong magnetic order, or give one to a crystal that really has none."], "caution": "Some of these results are doubtful; see the notes after them.", "structure": {"cell": {"a": 7.993, "c": 22.172}, "sites": [["Na", "3a", 0, 0, 0], ["Na", "3a", 0, 0, 0.487], ["Tl", "3a", 0, 0, 0.1853], ["Pu", "3a", 0, 0, 0.6724], ["I", "9b", 0.0036, 0.3408, 0.4141], ["I", "9b", 0.011, 0.625, 0.2513]], "relaxed_in": "r²SCAN+rVV10", "starting_structure": "a calculated one from the Alexandria database"}, "values": {"refractive_index_at_long_wavelengths": 1.94, "electronic_permittivity": 3.76, "refractive_index_at_589_nm": 2.0, "birefringence_at_long_wavelengths": 0.004, "birefringence_at_589_nm": 0.007, "abbe_number": null, "onset_of_direct_absorption_at_1_per_μm_eV": 2.84, "onset_above_band_gap_eV": 0.24, "onset_of_direct_absorption_at_10_per_μm_eV": 4.81, "direct_absorption_at_589_nm_per_μm": 0, "efficiency_of_an_ideal_solar_cell_0.5_μm_thick_by_direct_absorption_percent": 4.6}, "ground_state": {"method": "r²SCAN+rVV10", "program": "dft", "energy_above_hull_meV_per_atom": 28, "magnetic_order": "ferromagnetic", "kind_of_order_is_decided_in_this_method": false}, "notes_on_the_results": {"notes": ["Every transition is moved up by 1.62 eV, which makes the least direct gap 2.66 eV, as in HSE06. The band gap in HSE06 is 2.61 eV, and without phonons nothing is absorbed between the two.", "The transition across r²SCAN+rVV10's least direct gap, at the zone-boundary point k = (0, 0.5, 1), is forbidden or nearly so: its Kane energy 2|p|²/m is under 0.01 eV. No transition at that point up to 3.0 eV higher has a mean Kane energy of 1 eV.", "The polarisations' onsets lie close together: their spread, from where one reaches 1 per μm to where all do, is 0.03 eV.", "Up to 10 eV, the mean ε₂, smoothed by 0.1 eV, has peaks of 0.41 at 3.9 eV, 2.1 at 5.1 eV, 5.3 at 7.2 eV and 5.6 at 9.2 eV.", "The mean index rises by 0.0547 from 656 to 486 nm, for an Abbe number of 18.3, which doesn't count, since the crystal absorbs at or near those wavelengths.", "Sunlight (AM1.5G) offers 5.0 mA/cm² above the band gap of 2.61 eV, of which a film 500 nm thick on a mirror, with no reflection at its front, absorbs 2.2. With only the radiative loss of a perfect absorber with that gap, a film's efficiency would be 4.6%. That is as uncertain as the absorption near the edge.", "The shift exceeds the gap that it corrects, so the strength of the absorption near the edge is uncertain. Where that absorption is strong, the index is uncertain too, even at long wavelengths. In a magnet one shift for all transitions is crude, and those within an ion's own shell, which colour many such crystals, are missing. Its magnetic order, with its orbitals, has less symmetry than the given structure, and so adds to any difference between polarisations. Domains, or warmth, would average that part out. With Tl and Pu, spin–orbit coupling could lower the edge by anything from almost nothing to about 1.2 eV, and no value from this spectrum is corrected for that. If p, d or f levels of Tl, Pu and I form a band edge, spin–orbit coupling mixes them, which can brighten a weak or forbidden transition, though not one that parity forbids. r²SCAN+rVV10 misplaces the f levels of Pu, so the transitions from or to them are unreliable.", "The order of its spins splits polarisations that the given structure makes alike, so the spread of the onsets is unsure, and the birefringence may owe something to that order.", "The remaining notes are on the crystal's structure and ground state.", "The ground state's moments on plutonium are the spins alone, without the orbital moments that spin–orbit coupling brings. The real moments on plutonium, and their order, may be quite different, or they may vanish.", "The magnetic order is undecided, since the lowest states are too close to rank with confidence.", "A distortion to a lower symmetry shifts atoms by up to 0.03 Å, which is averaged out in the structure that is given."]}, "run_times": {"this_property": ["HSE06 single point with band energies, 2 runs (10 atoms, 3×3×3 k-mesh, bands at 7 k-points, spin-polarised): 21 to 28 min each on 16 vCPUs (Intel Xeon).", "PBEsol+U single point, 2 runs (10 atoms, 8 k-points, spin-polarised): 29 s to 4.9 min each on 4 vCPUs (Intel Xeon).", "PBEsol+U search for the lowest filling of the orbitals (10 atoms, 8 k-points, spin-polarised, light settings): 4.2 min on 4 vCPUs (Intel Xeon).", "r²SCAN+rVV10 single point with independent-particle optics, with its SCF unconverged (10 atoms, 120 k-points, 81 empty bands, spin-polarised): 19 min on 16 vCPUs (Intel Xeon).", "r²SCAN+rVV10 single point with independent-particle optics (10 atoms, 120 k-points, 81 empty bands, k·p interpolation between the k-points, spin-polarised): 32 min on 32 vCPUs (Intel Xeon).", "r²SCAN+rVV10 single point with independent-particle optics (10 atoms, 120 k-points, 1 k-point for the optics, 31 empty bands, spin-polarised): 18 min on 16 vCPUs (Intel Xeon).", "Together these used 41 vCPU-hours."]}}